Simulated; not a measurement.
{"formula": "Ag2CdSnSeS3", "space_group": "Cm", "property": "point defect", "of": {"defect": "Li on Cd's site"}, "method": {"name": "HSE06 supercell at one k-point, with the atoms held where r²SCAN+rVV10 left them after a search in PBEsol, and corrected for its size", "program": "VASP 6.6.1, with our DFT code for the band gap and the permittivities, and pydefect 0.10.1 for the correction", "known_error": "Only two deep acceptors' levels were checked, which were 0.06 and 0.13 eV deeper than measured."}, "notes": ["Charges from +1 to −1 were calculated, in a supercell of 48 atoms whose images lie 10.9 Å apart. There, at one mean-value k-point, away from Γ, VASP relaxed eight defect structures with PBEsol, and then, with r²SCAN+rVV10, the best at each charge that the defect held. A relaxation stops, often at its first step in the second functional, once it is predicted to gain under 4 meV more in the first or 8 meV in the second, and that gain is counted. One that runs out of steps may have up to 50 meV left. The size correction (after Kumagai and Oba) uses a static permittivity of 9.0 to 10.1 by axis, from our DFT code's perturbation theory with r²SCAN. That functional gives this crystal a direct gap of only 0.52 eV, so the permittivity is a rough one, from a coarse k-mesh that avoids the points of high symmetry.", "Only the nearest neighbours are listed, so longer bonds may be left out.", "A shallow level's depth isn't the hybrid's own, since the model takes its mass and permittivity from the study in r²SCAN.", "The remaining notes are on the crystal's structure and ground state.", "r²SCAN+rVV10 puts Cu's and Ag's filled d levels too high, so such a compound's gap is typically 0.6 to 1.1 eV too narrow, and can close."], "caution": "Some of these results are doubtful; see the notes after them.", "structure": {"cell": {"a": 8.214, "b": 8.092, "c": 7.252, "beta": 124.16}, "sites": [["Ag", "4b", 0, 0.2295, 0], ["Cd", "2a", 0.4849, 0, 0.481], ["Sn", "2a", 0.9853, 0, 0.4856], ["Se", "2a", 0.3576, 0, 0.7452], ["S", "2a", 0.8603, 0, 0.7182], ["S", "4b", 0.3681, 0.261, 0.2417]], "relaxed_in": "r²SCAN+rVV10", "starting_structure": "a calculated one from the Open Quantum Materials Database"}, "values": {"host_band_gap_eV": 1.13, "stable_charges": [0, -1], "transition_levels": [{"charges": "0/-1", "above_valence_band_eV": 0.06, "below_conduction_band_eV": 1.06, "kind": "shallow acceptor"}]}, "ground_state": {"method": "r²SCAN+rVV10", "program": "our DFT code", "energy_above_hull_meV_per_atom": 23, "magnetic_order": "none"}, "notes_on_the_results": {"notes": ["VASP then ran HSE06 on two of the defect's structures and on the perfect cell, with the atoms held. Those are the states that were stable in r²SCAN or might become so, and the hybrid hasn't tested any other charge. The valence-band top is the perfect cell's highest level, moved by r²SCAN's step from its k-point to the true top, and the gap of 1.1 eV is HSE06's by our DFT code. These values leave out spin–orbit coupling, which hardly changes the ground state's gap.", "As the Fermi level rises through the gap, the defect's charge goes from 0 to −1. (0/−1) is shallow: no deeper state of its hole was found, and a hydrogen-like model with a calculated band mass of 0.44 free-electron masses binds it by roughly 0.064 eV. No positive state was found to be stable in the gap.", "Counting from the valence-band top, the study from r²SCAN+rVV10's energies, in the same gap, has (0/−1) shallow, about 0.064 eV from the valence-band top by a hydrogen-like model.", "At a charge of −1, it has 3 S at 2.47 Å and 1 Se at 2.61 Å, where Cd had 3 S at 2.55 Å and 1 Se at 2.65 Å.", "In HSE06 some of the charge is in a band at a charge of 0, so that state is left out.", "These further numbers aren't settled. A state at a charge of 0 isn't counted, since some of the charge is in a band. If it is counted, then by HSE06's own states, at 0 and −1, (0/−1) lies 0.12 eV above the valence-band top. The energy of so spread a hole depends on the cell. At its one k-point, the perfect crystal's highest filled level lies 0.15 eV below the valence-band top, and the hole gains up to 0.11 eV by exchange with itself."]}, "run_times": {"this_property": ["Our DFT code, r²SCAN single point, 2 runs (8 atoms): 11 s (60 k-points) and 22 s (180 k-points) on 4 vCPUs (AMD EPYC).", "Our DFT code, r²SCAN single point with band energies (8 atoms, 128 k-points, bands at 172 k-points): 14 s on 16 vCPUs (AMD EPYC).", "Our DFT code, r²SCAN single point with band energies, 2 runs (8 atoms): 13 s (100 k-points, bands at 4 k-points) and 18 s (128 k-points, bands at 5 k-points) on 4 vCPUs (AMD EPYC).", "Our DFT code, HSE06 single point with band energies (8 atoms, 75 k-points, bands at 1 k-point): 82 s on 16 vCPUs (AMD EPYC).", "Our DFT code, r²SCAN DFPT permittivity and Born charges with their ground state (8 atoms, 45 k-points): 95 s on 16 vCPUs (AMD EPYC).", "Our DFT code, r²SCAN DFPT Γ-point phonons with their ground state (8 atoms, 45 k-points): 7.3 min on 16 vCPUs (AMD EPYC).", "pydefect, finite-size charge corrections, 8 runs: 2 to 3 s each on 4 vCPUs, summing to 18 s.", "Its runs, timed or not, include those on the perfect crystal, and the semilocal search for the defect's structures."]}}